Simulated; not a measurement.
{"formula": "GaSnICl4", "space_group": "C2/m", "property": "one free layer's structure and bands, and the energy to peel it off the crystal", "method": {"name": "r²SCAN+rVV10, with HSE06 for the gap that is marked so", "program": "dft", "known_error": "In our tests its exfoliation energies lay within the wide scatter of measurements for three crystals and 35% under the one measurement for a fourth, the gaps of 11 monolayers were on average a fifth narrower than tunnelling spectra give on a substrate (which itself narrows them), and the ionisation energies of three dichalcogenides were within 0.15 eV of the usual values on a substrate, so that with the narrow gaps their affinities came out 0.4 to 0.6 eV too large, while wide-gap BN's ionisation energy was 1.5 eV too small. Those tests were all without HSE06."}, "notes": ["Here k is in the reciprocal vectors of the layer's cell.", "The layer's other figures leave out spin–orbit coupling.", "The layer was relaxed with about 14 Å of vacuum between its images, keeping its symmetry, and wasn't tested for distortions or unstable vibrations. Its cell is converged to about 0.3% by its stress, with any steps made between relaxations in fixed cells.", "The space group and the ground state are the bulk crystal's, as are the sizes of the errors in the later notes, though their warnings about the method hold for the layer too.", "The remaining notes are on the crystal's structure and ground state.", "The gap of a halide in r²SCAN+rVV10 is typically 25 to 35% too narrow, by our tests."], "caution": "Some of these results are doubtful; see the notes after them.", "values": {"exfoliation_energy_meV_per_Å2": 9.7, "exfoliation_energy_meV_per_atom": 58, "layer_band_gap_eV": 3.38, "layer_gap_is_direct": null, "layer_least_direct_gap_eV": 3.38, "layer_least_direct_gap_at": "a point near k = (0.47, −0.23)", "layer_band_gap_hse06_eV": 3.88, "layer_band_gap_with_spin_orbit_eV": 3.27, "layer_ionisation_energy_eV": 6.8, "layer_electron_affinity_eV": 3.42, "layer_magnetic_order": "none", "layer_thickness_between_outermost_nuclei_Å": 3.99, "layer_strain_when_freed_percent": {"least": -2.0, "greatest": 0.1}, "layer_spacing_in_the_crystal_Å": 5.68, "shortest_contact_between_layers_Å": 3.33}, "structure": {"free_layer": {"layer_group_in_its_standard_setting": "c2/m11", "cell": {"a": 9.067, "b": 10.111, "gamma": 116.64}, "columns": ["element", "x", "y", "height_Å"], "atoms": [["Ga", 0.8334, 0.6668, -0.223], ["Ga", 0.1666, 0.3332, 0.223], ["Sn", 0.3836, 0.7672, -0.478], ["Sn", 0.6164, 0.2328, 0.478], ["I", 0.5326, 0.0652, -1.993], ["I", 0.4674, 0.9348, 1.993], ["Cl", 0.2039, 0.4077, -1.814], ["Cl", 0.7375, 0.4749, -1.565], ["Cl", 0.0931, 0.8119, -0.731], ["Cl", 0.7189, 0.8119, -0.731], ["Cl", 0.2811, 0.1881, 0.731], ["Cl", 0.907, 0.1881, 0.731], ["Cl", 0.2625, 0.5251, 1.565], ["Cl", 0.7962, 0.5923, 1.814]], "relaxed_in": "r²SCAN+rVV10"}, "bulk_crystal": {"cell": {"a": 11.643, "b": 9.059, "c": 9.768, "beta": 112.9}, "sites": [["Ga", "4i", 0.1485, 0, 0.347], ["Sn", "4i", 0.4338, 0, 0.7608], ["I", "4i", 0.3163, 0, 0.9765], ["Cl", "4i", 0.1564, 0, 0.574], ["Cl", "4i", 0.3419, 0, 0.3715], ["Cl", "8j", 0.039, 0.1849, 0.2137]], "relaxed_in": "r²SCAN+rVV10", "starting_structure": "a calculated one from the Alexandria database"}}, "ground_state": {"method": "r²SCAN+rVV10", "program": "dft", "energy_above_hull_meV_per_atom": 31, "magnetic_order": "none"}, "notes_on_the_results": {"notes": ["The layer's gap comes out indirect, with its valence top at k = (0.5, 0) and its conduction bottom at a point near k = (0.47, −0.23), but by under 0.1 eV, too little for the method to settle.", "In HSE06, by the DFT code, at the same positions and without spin–orbit coupling, the layer's gap is 3.88 eV, direct or nearly so. The crystal's gap in HSE06 is 3.48 eV.", "In the DFT code's r²SCAN+rVV10, the layer's gap is 3.27 eV with spin–orbit coupling and 3.38 eV without.", "The shortest contact between the crystal's layers is Sn–Cl, which may be partly a chemical bond, unlike those in the van der Waals crystals of our tests."]}, "run_times": {"this_property": ["r²SCAN+rVV10 single point, 6 runs (14 atoms): from 25 s to 31 s (both of those: 45 k-points) on 4 vCPUs (Intel Xeon), summing to 2.8 min.", "r²SCAN+rVV10 single point, 9 runs (14 atoms, 45 k-points): 5 to 19 s each on 16 vCPUs, summing to 2.0 min.", "r²SCAN+rVV10 relaxation in a fixed cell, 4 runs (14 atoms, 9 k-points, cell with vacuum): from 9 s (6 steps) to 23 s (9 steps) on 16 vCPUs, summing to 68 s.", "r²SCAN+rVV10 single point with band energies, 6 runs (14 atoms, 9 k-points, cell with vacuum): from 21 s (bands at 30 k-points) to 52 s (bands at 33 k-points) on 16 vCPUs (Intel Xeon), summing to 3.2 min.", "HSE06 single point with band energies (14 atoms, 3 k-points, bands at 6 k-points, cell with vacuum): 33 s on 32 vCPUs (Intel Xeon).", "HSE06 single point with band energies (14 atoms, 18 k-points, bands at 3 k-points): 23 s on 16 vCPUs (Intel Xeon).", "r²SCAN+rVV10+SOC single point with band energies, 2 runs (14 atoms, 9 k-points, cell with vacuum): 34 s (bands at 11 k-points) and 42 s (with a search for the band edges over many further k-points) on 16 vCPUs (Intel Xeon).", "Together these used 2.6 vCPU-hours."]}}